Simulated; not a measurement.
{"formula": "WMoNi6", "space_group": "Pmm2", "property": "plasma frequency and Fermi velocity", "method": {"name": "r²SCAN", "program": "The DFT code and BoltzTraP2 26.3.1", "known_error": "In our tests on 28 metals, its plasma frequencies missed the measured ones by 13% in the median and were mostly too high, most of all in the magnets Fe and FeSn, at 1.7 and 2.6 times the measured."}, "notes": ["BoltzTraP2 interpolated the bands from 896 irreducible k-points. The sums over the Fermi surface are at 300 K, without spin–orbit coupling. The plasma frequency is Drude's, unscreened. All electrons are taken to have one mean free path λ, which isn't calculated. Correlations that make electrons heavier are left out."], "values": {"plasma_frequency_eV": 3.77, "rms_fermi_velocity_1e5_m_per_s": 3.05, "resistivity_times_mean_free_path_1e-16_ohm_m2": 11.5, "lowest_plasma_frequency_eV": 2.53, "highest_plasma_frequency_eV": 5.41, "resistivity_times_mean_free_path_along_best_axis_1e-16_ohm_m2": 5.61, "resistivity_times_mean_free_path_along_worst_axis_1e-16_ohm_m2": 24.8}, "structure": {"cell": {"a": 4.202, "b": 4.98, "c": 4.418}, "sites": [["W", "1a", 0, 0, 0], ["Mo", "1d", 0.5, 0.5, 0.3085], ["Ni", "1b", 0, 0.5, 0.9886], ["Ni", "1c", 0.5, 0, 0.3197], ["Ni", "2g", 0, 0.252, 0.4948], ["Ni", "2h", 0.5, 0.2485, 0.8135]], "relaxed_in": "r²SCAN", "starting_structure": "a calculated one from the Open Quantum Materials Database"}, "ground_state": {"method": "r²SCAN", "program": "dft", "energy_above_hull_meV_per_atom": 0, "magnetic_order": "none"}, "notes_on_the_results": {"notes": ["The plasma frequency is 5.41 eV along b, 2.67 along a and 2.53 along c, with a root mean square of 3.77. On their own k-mesh, these sums have 0.68 states per eV and atom at the Fermi level.", "The resistivity times λ is 5.61 × 10⁻¹⁶ Ω m² along b, 23.5 along a and 24.8 along c, with a harmonic mean of 11.5."]}, "run_times": {"this_property": ["r²SCAN single point with band energies (8 atoms, 490 k-points, bands at 144 k-points): 29 s on 4 vCPUs (AMD EPYC).", "r²SCAN single point with band energies, 4 runs (8 atoms, 490 k-points): from 16 s (bands at 320 k-points) to 27 s (bands at 896 k-points) on 16 vCPUs (AMD EPYC), summing to 82 s.", "BoltzTraP2, band interpolation and Boltzmann transport, 3 runs (8 atoms, 5 bands): from 5 s (144 irreducible k-points) to 8 s (896 irreducible k-points) on 4 vCPUs (AMD EPYC), summing to 18 s.", "Together these used 25 vCPU-minutes."]}}